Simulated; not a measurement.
{"formula": "SnB2O3F2", "space_group": "P31m", "property": "Seebeck coefficient against doping and temperature", "of": {"carriers": "holes"}, "method": {"name": "Boltzmann equation at a constant relaxation time, on HSE06's bands with spin–orbit coupling, as our own script fitted them to its levels and r²SCAN's", "program": "The DFT code and BoltzTraP2 26.3.1"}, "notes": ["BoltzTraP2 interpolated the bands from 139 k-points that symmetry leaves distinct, and misses further points near the edges by about 1 meV.", "Each mass is that of one parabolic band with as many holes and the same conductivity or Seebeck coefficient.", "The values without an axis are for grains of all orientations side by side.", "While one sign of carrier conducts, the coefficient depends on how the relaxation time changes with energy, and not on its length. The second set of values has scattering in proportion to the density of states, which in doped crystals missed measurements by more, nearly always falling short, and sometimes had the wrong sign.", "Doping only moves the Fermi level in the static crystal's bands, which is crude at 10²¹ per cm³. Phonon drag and polarons are left out, and whether the crystal can be so doped or so heated isn't calculated.", "The remaining notes are on the crystal's structure and ground state.", "The gap in r²SCAN is typically 20 to 30% too narrow, by our tests."], "caution": "Some of these results are doubtful; see the notes after them.", "structure": {"cell": {"a": 4.509, "c": 4.78}, "sites": [["Sn", "1a", 0, 0, 0], ["B", "2b", "1/3", "2/3", 0.3987], ["O", "3c", 0.3941, 0, 0.2948], ["F", "2b", "1/3", "2/3", 0.6945]], "relaxed_in": "r²SCAN", "starting_structure": "a calculated one from the Open Quantum Materials Database"}, "values": {"net_doping_per_cm3": [1e+18, 1e+19, 1e+20, 1e+21], "seebeck_coefficient_microvolt_per_K": {"300 K": [633, 436, 246, 102], "600 K": [746, 548, 352, 175], "900 K": [803, 604, 407, 217]}, "seebeck_coefficient_with_scattering_by_density_of_states_microvolt_per_K": {"300 K": [563, 366, 178, 41], "600 K": [664, 466, 270, 100], "900 K": [729, 531, 334, 152]}, "seebeck_coefficient_by_axis_microvolt_per_K": {"a": {"300 K": [632, 435, 245, 102], "600 K": [747, 549, 353, 177], "900 K": [805, 607, 410, 220]}, "c": {"300 K": [634, 437, 246, 102], "600 K": [746, 548, 352, 174], "900 K": [801, 602, 405, 214]}}, "conductivity_over_relaxation_time_1e18_per_ohm_m_s": {"300 K": [0.016, 0.16, 1.6, 14], "600 K": [0.014, 0.14, 1.4, 13], "900 K": [0.012, 0.12, 1.2, 11]}, "conductivity_over_relaxation_time_by_axis_1e18_per_ohm_m_s": {"a": {"300 K": [0.011, 0.11, 1.1, 9.3], "600 K": [0.0091, 0.091, 0.9, 8.2], "900 K": [0.0077, 0.077, 0.77, 7.2]}, "c": {"300 K": [0.028, 0.28, 2.7, 24], "600 K": [0.023, 0.23, 2.3, 21], "900 K": [0.02, 0.2, 1.9, 18]}}, "fermi_level_below_the_valence_band_top_eV": {"300 K": [-0.12, -0.06, 0.0, 0.11], "600 K": [-0.31, -0.19, -0.07, 0.07], "900 K": [-0.53, -0.35, -0.17, 0.02]}, "conductivity_mass_in_electron_masses": {"300 K": [1.7, 1.7, 1.7, 2.0], "600 K": [2.0, 2.0, 2.1, 2.3], "900 K": [2.4, 2.4, 2.4, 2.6]}, "seebeck_mass_in_electron_masses": {"300 K": [3.0, 3.0, 3.0, 3.7], "600 K": [3.5, 3.5, 3.6, 3.9], "900 K": [3.7, 3.7, 3.7, 3.7]}, "highest_power_factor_over_relaxation_time_1e10_W_per_m_K2_s": {"300 K": 15, "600 K": 38, "900 K": 51}, "doping_at_that_power_factor_per_cm3": {"300 K": 1e+21, "600 K": 1e+21, "900 K": 1e+21}, "seebeck_coefficient_at_that_power_factor_microvolt_per_K": {"300 K": 102, "600 K": 175, "900 K": 217}, "gap_of_these_bands_eV": 5.71}, "ground_state": {"method": "r²SCAN", "program": "dft", "energy_above_hull_meV_per_atom": 0, "magnetic_order": "none"}, "notes_on_the_results": {"notes": ["The bands are r²SCAN's, corrected by a fit to HSE06's own levels at 61 k-points. Near the edges the fit misses a point that is left out of it by about 1 meV, on average.", "The bands have a gap of 5.71 eV, against a gap of 4.94 eV in r²SCAN with spin–orbit coupling.", "Within 0.3 eV of their top, the valence bands have maxima at a point near k = (0.67, −0.33, 0.14) (2 valleys) and at A (one valley, 0.08 eV lower). Here k is in the reciprocal axes of the conventional cell. Valleys with a barrier of under 15 meV between them count as one.", "The highest power factor is sought among the dopings of 10¹⁷ to 10²¹ per cm³ that give the coefficient the carriers' own sign, and leave the Fermi level within 0.5 eV of the gap. At 300, 600 and 900 K it is still rising at one of those limits."], "on_the_method": {"known_error": "In our only tests with gaps over 1 eV in r²SCAN, on three oxides and TiCoSb, whose gaps reach 2.2 eV, it fell short of all 14 measured coefficients, typically by a third."}}, "run_times": {"this_property": ["r²SCAN+SOC single point with band energies, 2 runs (8 atoms, 5×5×5 k-mesh): 10 s (bands at 102 k-points) and 11 s (bands at 65 k-points) on 16 vCPUs (AMD EPYC).", "r²SCAN+SOC single point with band energies, 2 runs (8 atoms, 5×5×5 k-mesh): 13 s (bands at 13 k-points) and 16 s (bands at 16 k-points) on 4 vCPUs (AMD EPYC).", "Gaussian-process model of a hybrid's correction to the bands, 3 runs: 1 s each on 4 vCPUs, summing to 3 s.", "HSE06+SOC single point with band energies, 2 runs (8 atoms, 4×4×4 k-mesh, light settings): 61 s (bands at 28 k-points) and 63 s (bands at 20 k-points) on 16 vCPUs (AMD EPYC).", "BoltzTraP2, band interpolation and Boltzmann transport (8 atoms, 6 bands, 139 irreducible k-points): 3 s on 4 vCPUs (AMD EPYC).", "BoltzTraP2, band interpolation and search for valleys (8 atoms, 6 bands, 139 irreducible k-points): 2 s on 4 vCPUs (AMD EPYC).", "Together these used 41 vCPU-minutes."]}}